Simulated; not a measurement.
{"formula": "Cs2IF", "space_group": "P4/nmm", "property": "refractive index and optical absorption", "method": {"name": "r²SCAN with spin–orbit coupling, by independent particles, with the shift that would give HSE06's gap without the coupling, and without excitons, local fields or phonons", "program": "dft", "known_error": "In our tests it missed 15 measured gaps of compounds of Tl, Pb or Bi by 0.4 eV on average, mostly too low, and eight refractive indices were 4% too high."}, "notes": ["Each transition is smeared by 0.1 eV, which limits how well an onset is placed.", "The onsets rest on HSE06's gap, which is too narrow in such halides, and leave out excitons, which lower a real edge and so take back part of that error. In our tests on five, that gap lay from 1.5 eV under the measured edge of absorption to 0.3 above it.", "The remaining notes are on the crystal's structure and ground state.", "The gap of a halide in r²SCAN+rVV10 is typically 25 to 35% too narrow, by our tests.", "With spin–orbit coupling a gap in r²SCAN+rVV10 is usually too narrow, so it needn't be nearer the real one than the gap without."], "values": {"refractive_index_at_long_wavelengths": 1.67, "electronic_permittivity": 2.78, "refractive_index_at_589_nm": 1.7, "refractive_index_at_589_nm_by_polarisation": {"across c": 1.7, "along c": 1.69}, "birefringence_at_long_wavelengths": 0.011, "birefringence_at_589_nm": 0.014, "abbe_number": 31, "onset_of_direct_absorption_at_1_per_μm_eV": 4.91, "onset_above_band_gap_eV": 0.05, "onset_of_direct_absorption_at_10_per_μm_eV": 5.63, "direct_absorption_at_589_nm_per_μm": 0, "efficiency_of_an_ideal_solar_cell_0.5_μm_thick_by_direct_absorption_percent": 0.0}, "structure": {"origin_choice": 2, "cell": {"a": 5.487, "c": 10.773}, "sites": [["Cs", "2a", 0.75, 0.25, 0], ["Cs", "2c", 0.25, 0.25, 0.3421], ["I", "2c", 0.25, 0.25, 0.7067], ["F", "2c", 0.25, 0.25, 0.0894]], "relaxed_in": "r²SCAN+rVV10", "starting_structure": "a calculated one from the Alexandria database"}, "ground_state": {"method": "r²SCAN+rVV10", "program": "dft", "energy_above_hull_meV_per_atom": 13, "magnetic_order": "none"}, "notes_on_the_results": {"notes": ["Every transition is moved up by 0.43 eV, which without the coupling would make the least direct gap 5.16 eV, as in HSE06. The coupling narrows r²SCAN's least direct gap by 0.30 eV, to 4.42 eV, which the shift makes 4.86 eV. It narrows r²SCAN's band gap by 0.30 eV, and the same change turns the 5.16 eV in HSE06 into 4.86 eV.", "The polarisations' onsets lie close together: their spread, from where one reaches 1 per μm to where all do, is 0.06 eV.", "Up to 12 eV, the mean ε₂, smoothed by 0.1 eV, has peaks of 2.2 at 6.1 eV, 3.2 at 7.1 eV and 3.2 at 8.0 eV.", "Without the coupling, by the same functional and shift, absorption would reach 1 per μm at 5.18 eV, which is 0.02 eV above its band gap of 5.16 eV; the index at 589 nm would be 1.70; the Abbe number would be 32.3; a film's efficiency would be 0.0%."]}, "run_times": {"this_property": ["r²SCAN single point, 2 runs (8 atoms): 7 s (36 k-points) and 12 s (128 k-points) on 4 vCPUs (Intel Xeon).", "r²SCAN single point with band energies, 2 runs (8 atoms, 36 k-points): 10 s (bands at 3 k-points) and 22 s (bands at 43 k-points) on 4 vCPUs (Intel Xeon).", "HSE06 single point with band energies (8 atoms, 18 k-points, bands at 4 k-points): 18 s on 16 vCPUs (Intel Xeon).", "r²SCAN+SOC single point with band energies (8 atoms, 36 k-points, with a search for the band edges over many further k-points): 5 s on 16 vCPUs (AMD EPYC).", "r²SCAN+SOC single point with independent-particle optics (8 atoms, 64 k-points, 4,096-point k-mesh for the optics, 194 bands): 8.0 min on 16 vCPUs (AMD EPYC).", "r²SCAN single point with independent-particle optics (8 atoms, 64 k-points, 4,096-point k-mesh for the optics, 97 bands): 1.7 min on 16 vCPUs (Intel Xeon).", "r²SCAN single point with independent-particle optics (8 atoms, 75 k-points, 97 bands, k·p interpolation between the k-points): 38 s on 4 vCPUs (Intel Xeon).", "Together these used 2.8 vCPU-hours."]}}